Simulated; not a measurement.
{"formula": "SiO2", "space_group": "Cmcm", "property": "effective masses", "method": {"name": "r²SCAN without spin–orbit coupling or phonons, as the bare bands' conductivity masses, averaged over each edge's carriers at 300 K", "program": "The DFT code and BoltzTraP2 26.3.1", "known_error": "In our tests against HSE06 with spin–orbit coupling, r²SCAN's mean masses were 8% off for the electrons of 12 semiconductors and 13% off for the holes of nine, which were mostly too light."}, "notes": ["A carrier's mass is the harmonic mean over directions.", "The distance to the next band is the least at one k-point, among the states within 0.1 eV of the edge.", "The remaining notes are on the crystal's structure and ground state.", "A crystal with this formula and space group has been made, but this one began from another, predicted structure, and needn't have the same arrangement of atoms.", "The gap in r²SCAN is typically 20 to 30% too narrow, by our tests."], "caution": "The crystal's structure or ground state is in some doubt; see the notes after the results.", "values": {"electron_mass_mₑ": 0.62, "electron_masses_by_direction_mₑ": {"along c": 0.6, "along a": 0.62, "along b": 0.64}, "electron_density_of_states_mass_mₑ": 0.62, "effective_density_of_conduction_states_at_300_K_per_cm3": 1.2e+19, "conduction_bottom_at": "Γ", "distance_to_the_next_conduction_band_eV": 2.04, "hole_mass_mₑ": 1.8, "hole_masses_by_direction_mₑ": {"along c": 1.1, "along b": 1.7, "along a": 6.2}, "hole_density_of_states_mass_mₑ": 5.6, "effective_density_of_valence_states_at_300_K_per_cm3": 3.3e+20, "valence_top_at": "Γ", "distance_to_the_next_valence_band_eV": 0.0}, "measured": ["Measured on SiO2 (amorphous): electron mass 0.5 m_e (film, tunnelling effective mass, thermally grown thin oxide, Fowler-Nordheim tunnelling)."], "structure": {"cell": {"a": 7.504, "b": 16.2, "c": 5.232}, "sites": [["Si", "4c", 0, 0.0569, 0.25], ["Si", "8g", 0.2065, 0.6962, 0.25], ["O", "4a", 0, 0, 0], ["O", "4c", 0, 0.6697, 0.25], ["O", "8d", 0.25, 0.25, 0], ["O", "8g", 0.1763, 0.1134, 0.25]], "relaxed_in": "r²SCAN", "starting_structure": "a calculated one from the Alexandria database"}, "ground_state": {"method": "r²SCAN", "program": "dft", "energy_above_hull_meV_per_atom": 22, "magnetic_order": "none"}, "notes_on_the_results": {"notes": ["Two bands meet at the valence top, to within 5 meV.", "The remaining notes are on the crystal's structure and ground state.", "The crystal lies 22 meV per atom above another structure of this formula, a measured one (COD 9005017) in space group P3_221."]}, "run_times": {"this_property": ["r²SCAN single point with band energies, 5 runs (18 atoms, 32 k-points): from 7 s (bands at 42 k-points) to 28 s (bands at 252 k-points) on 16 vCPUs (Intel Xeon), summing to 93 s.", "BoltzTraP2, band interpolation and Boltzmann transport (18 atoms, 6 bands, 424 irreducible k-points): 5 s on 4 vCPUs (AMD EPYC).", "Together these used 25 vCPU-minutes."]}}